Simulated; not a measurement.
{"formula": "VPt", "space_group": "Pmma", "property": "plasma frequency and Fermi velocity", "method": {"name": "r²SCAN", "program": "The DFT code and BoltzTraP2 26.3.1", "known_error": "In our tests on 28 metals, its plasma frequencies missed the measured ones by 13% in the median and were mostly too high, most of all in the magnets Fe and FeSn, at 1.7 and 2.6 times the measured."}, "notes": ["BoltzTraP2 interpolated the bands from 2024 irreducible k-points. The sums over the Fermi surface are at 300 K, without spin–orbit coupling. The plasma frequency is Drude's, unscreened. All electrons are taken to have one mean free path λ, which isn't calculated. Correlations that make electrons heavier are left out.", "These are the figures of the magnetic order that is given, and can change much with that order.", "The remaining notes are on the crystal's structure and ground state.", "r²SCAN can give a metal moments that are too large, or that the real one lacks, and can choose the wrong order."], "structure": {"cell": {"a": 4.455, "b": 2.699, "c": 4.77}, "sites": [["V", "2e", 0.25, 0, 0.1724], ["Pt", "2f", 0.25, 0.5, 0.6766]], "relaxed_in": "r²SCAN", "starting_structure": "a calculated one from the Materials Project"}, "values": {"plasma_frequency_eV": 3.37, "rms_fermi_velocity_1e5_m_per_s": 3.63, "resistivity_times_mean_free_path_1e-16_ohm_m2": 17.1, "lowest_plasma_frequency_eV": 3.07, "highest_plasma_frequency_eV": 3.71, "resistivity_times_mean_free_path_along_best_axis_1e-16_ohm_m2": 16.1, "resistivity_times_mean_free_path_along_worst_axis_1e-16_ohm_m2": 18.2}, "ground_state": {"method": "r²SCAN", "program": "dft", "energy_above_hull_meV_per_atom": 0, "magnetic_order": "antiferromagnetic"}, "notes_on_the_results": {"notes": ["The plasma frequency is 3.71 eV along c, 3.31 along b and 3.07 along a, with a root mean square of 3.37.", "The resistivity times λ is 16.1 × 10⁻¹⁶ Ω m² along c, 17.1 along b and 18.2 along a, with a harmonic mean of 17.1."]}, "run_times": {"this_property": ["r²SCAN single point with band energies, 10 runs (8 atoms, 768 k-points, spin-polarised): from 21 s (bands at 320 k-points) to 68 s (bands at 675 k-points) on 16 vCPUs (AMD EPYC), summing to 6.2 min.", "BoltzTraP2, band interpolation and Boltzmann transport, 4 runs (8 atoms, 18 bands): from 7 s (125 irreducible k-points) to 44 s (2,024 irreducible k-points) on 4 vCPUs (AMD EPYC), summing to 78 s.", "Together these used 1.7 vCPU-hours."]}}